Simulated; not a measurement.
{"formula": "CsErZnSe3", "space_group": "Cmcm", "property": "the gap in a hybrid that is tuned to an exact condition in this crystal", "method": {"name": "an optimally tuned hybrid, starting from the crystal as relaxed in r²SCAN+rVV10", "program": "Our DFT code; Quantum ESPRESSO 7.5 and the patched development version 8.0dev_s227 for the tuning; Wannier90 4.0.3", "run_in": "an optimally tuned hybrid", "in_general": "It is a PBE-based variant of Wing et al.'s hybrid (arXiv:2012.03278). Exact exchange has a share 1/ε∞ at long range. At short range it is tuned until removing an electron from a valence Wannier function costs its level's depth. Elements beyond Ni bring spin–orbit coupling. On 16 simple solids' measured cells, ours missed measured gaps by 0.13 eV on average, 0.4 at worst, allowing for omitted zero-point motion. Quantum ESPRESSO gives the energies, Wannier90 the function, pydefect the images' term and our DFT code the bands. Our own scripts find the share and the function's level and spread, and take spin–orbit coupling and off-mesh edges from a simpler hybrid.", "caveats": ["With r²SCAN's permittivity in place of a hybrid's, this version's gaps lay 0.1 eV under the published method's on average in 16 solids, and 0.3 eV under at most.", "Our PAW files hold the 4f electrons of Er in the core, as those of a trivalent ion, so its 4f moments and levels are left out unless a method treats that shell by name."]}, "notes": ["The crystal as relaxed in r²SCAN+rVV10 was calculated, with no atom moved, in a hybrid based on PBE whose share of exact exchange changes smoothly with the distance between electrons, from one value to another, and is half-way at 1.3 Å. That distance, set by a range parameter of 0.2 per bohr, is held fixed. Quantum ESPRESSO and Wannier90 tuned the share, and our DFT code gave the bands.", "The share at short range was tuned on a Wannier function of the topmost isolated valence bands (9 per formula unit), the one whose mean level was highest in a first trial. Its centre is at Se, and its spread is 2.60 Å².", "The 4f electrons of Er are held in the core, so this is the gap between the other bands, and any 4f level inside it is missed. The hybrid's stated error wasn't measured on such crystals.", "Our DFT code can't include spin–orbit coupling with that core."], "values": {"band_gap_by_the_optimally_tuned_hybrid_in_eV": 3.8, "excess_of_the_least_direct_gap_over_the_band_gap_by_the_optimally_tuned_hybrid_in_eV": 0.1, "tuned_share_of_exact_exchange_at_short_range_in_%": 37.2, "spread_of_the_Wannier_function_that_it's_tuned_on_in_Å²": 2.6}, "structure": {"cell": {"a": 4.092, "b": 15.799, "c": 10.8}, "sites": [["Cs", "4c", 0, 0.2587, 0.25], ["Er", "4a", 0, 0, 0], ["Zn", "4c", 0, 0.5407, 0.25], ["Se", "4c", 0, 0.946, 0.25], ["Se", "8f", 0, 0.3817, 0.5564]], "relaxed_in": "r²SCAN+rVV10", "starting_structure": "a measured one from the Crystallography Open Database"}, "notes_on_the_results": {"notes": ["At long range the share is 19.8%, the inverse of the electronic permittivity, which by perturbation theory in r²SCAN is 5.06, the mean of the principal values 4.18, 5.47 and 5.52.", "In exact theory, taking an electron out of the highest filled level costs just that level's depth. A solid's bands are too spread out to show whether a hybrid obeys this, so it is asked of the function. In a cell of 36 atoms, with 0.41 eV added for the hole's periodic images, taking the electron out cost 0.17 eV more than the depth at a share of 28%, and within 0.01 eV of the depth at a share of 37%. A straight line through those gives the tuned share, 37.2%. An error of a tenth in the images' term would move that by 2.2 points.", "Band gap in the tuned hybrid, without spin–orbit coupling: 3.80 eV, indirect, from Γ to the zone-boundary point k = (0, 1, 0). The least direct gap is 3.89 eV, at the zone-boundary point k = (0, 1, 0). Here k is in the reciprocal axes of the conventional cell."]}, "run_times": {"this_calculation": ["Our DFT code, r²SCAN DFPT permittivity and Born charges with their ground state (12 atoms, 81 k-points, 768-point k-mesh for the field's response in a reduced basis): 7.6 min on 16 vCPUs (Intel Xeon).", "pydefect, image-charge correction: 2 s on 4 vCPUs (AMD EPYC).", "Our DFT code, PBE-based global hybrid single point with band energies (12 atoms, 48 k-points, bands at 1 k-point): 4.3 min on 16 vCPUs (AMD EPYC).", "Our DFT code, range-separated hybrid single point (12 atoms, 48 k-points): 3.3 min on 16 vCPUs (Intel Xeon)."]}}